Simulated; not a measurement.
{"formula": "RbTlCu2Br4", "space_group": "I222", "property": "refractive index and optical absorption", "method": {"name": "r²SCAN+rVV10 by independent particles, moved to HSE06's gap, without excitons, local fields, phonons or spin–orbit coupling", "program": "dft", "known_error": "In our tests on 54 crystals with direct gaps over 1.2 eV, it missed the refractive index measured below the gap by 3% on average, while Abbe numbers were about a quarter too high, and absorption near the edge was often only half the measured."}, "notes": ["If p, d or f levels of Tl form a band edge, spin–orbit coupling mixes them, which can brighten a weak or forbidden transition, though not one that parity forbids.", "The onsets share the error of HSE06's gap. In our tests on ten halides of Tl or Pb, HSE06 without spin–orbit coupling missed the measured gap by 0.3 eV on average, either way.", "In our tests on five halides of Tl or Pb, HSE06's gap with the coupling was 0.4 to 1.0 eV narrower than the measured one.", "Coordinates of k are in the reciprocal axes of the conventional cell.", "The remaining notes are on the crystal's structure and ground state.", "r²SCAN binds monovalent Cu in halides too weakly against divalent Cu and the metal, by 0.3 to 0.5 eV for each Cu atom in our tests against measurement. So it makes the real CuCl, CuBr and CuI unstable, and halides with less Cu too stable.", "r²SCAN+rVV10 puts Cu's and Ag's filled d levels too high, so such a compound's gap is typically 1 to 2 eV too narrow, and can close.", "With spin–orbit coupling a gap in r²SCAN+rVV10 is usually too narrow, so it needn't be nearer the real one than the gap without."], "caution": "Some of these results are doubtful; see the notes after them.", "values": {"refractive_index_at_long_wavelengths": 1.97, "electronic_permittivity": 3.87, "refractive_index_at_589_nm": 2.04, "refractive_index_at_589_nm_by_polarisation": {"along a": 2.05, "along b": 2.02, "along c": 2.04}, "birefringence_at_long_wavelengths": 0.029, "birefringence_at_589_nm": 0.024, "abbe_number": 18, "onset_of_direct_absorption_at_1_per_μm_eV": 4.01, "onset_above_band_gap_eV": 0.29, "onset_of_direct_absorption_at_10_per_μm_eV": 4.01, "direct_absorption_at_589_nm_per_μm": 0, "efficiency_of_an_ideal_solar_cell_0.5_μm_thick_by_direct_absorption_percent": 0.0}, "structure": {"cell": {"a": 7.773, "b": 7.942, "c": 7.817}, "sites": [["Rb", "2a", 0, 0, 0], ["Tl", "2c", 0, 0, 0.5], ["Cu", "4j", 0, 0.5, 0.1675], ["Br", "8k", 0.2019, 0.3031, 0.7768]], "relaxed_in": "r²SCAN+rVV10", "starting_structure": "a calculated one from the Alexandria database"}, "ground_state": {"method": "r²SCAN+rVV10", "program": "dft", "energy_above_hull_meV_per_atom": 50, "magnetic_order": "none"}, "notes_on_the_results": {"notes": ["Every transition is moved up by 1.13 eV, which makes the least direct gap 4.01 eV, as in HSE06. The band gap in HSE06 is 3.72 eV, and without phonons nothing is absorbed between the two.", "The transition across r²SCAN+rVV10's least direct gap, at a point near k = (0.11, 0.22, 0), is weak: its Kane energy 2|p|²/m is 0.56 eV, as a mean over polarisations (0.08 along a, 0.06 along b and 1.5 along c). No transition at that point up to 3.0 eV higher has a mean Kane energy of 1 eV. But absorption is strong just above that gap, so the transition across the least direct gap doesn't describe the edge.", "Up to 11 eV, the mean ε₂, smoothed by 0.1 eV, has peaks of 2.8 at 4.2 eV, 2.9 at 4.9 eV, 5.5 at 6.5 eV and 3.5 at 10.6 eV.", "Spin–orbit coupling, which is left out, narrows the least direct gap by 0.76 eV, and may move the onsets by as much."]}, "run_times": {"this_property": ["HSE06 single point with band energies (8 atoms, 32 k-points, bands at 3 k-points): 11 s on 16 vCPUs (AMD EPYC).", "r²SCAN+rVV10 single point with independent-particle optics (8 atoms, 4×4×4 k-mesh, 87 bands, k·p interpolation between the k-points): 51 s on 4 vCPUs (Intel Xeon).", "r²SCAN+rVV10 single point with independent-particle optics (8 atoms, 4×4×4 k-mesh, 1 k-point for the optics, 19 empty bands): 32 s on 4 vCPUs (Intel Xeon).", "Together these used 8.5 vCPU-minutes."]}}